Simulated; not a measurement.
{"fragment": "BN", "formula": "BN", "face": "δ-Ni₂Si(100)", "about": "Part of a survey of atoms and small clusters of C, B, Si and P, some with N or O, which a precursor or co-reactant might leave in the thermal atomic layer deposition of Ni2Si on itself. The slab was cut from the crystal at rev-vdW-DF2's lattice (a = 5.016, b = 3.715, c = 7.040 Å), and is 6.9 Å thick, with its lowest 44% of atoms held and Ni outermost. In rev-vdW-DF2 it had the lowest surface energy, by only 1 to 3%, of 57 endings of 9 low-index faces that aren't polar, each in its smallest cell, at chemical potentials midway between those of the film's equilibria with its two neighbouring solids. In rev-vdW-DF2's tests of this slab with Cl, CO and an adatom, a finer k-mesh than the energies' moved an energy of adsorption by up to 0.007 eV (0.5%), a wider cell (where the site was the same) by 0.009 eV (0.7%), and more held layers by 0.07 eV (5.0%), where the percentages are of those energies' mean size. The film is taken to be this form of the crystal, though it may grow in another, or be amorphous.", "method": "Plane-wave PAW DFT. rev-vdW-DF2 made the structures and vibrations, from starts that learned potentials proposed, and r²SCAN+rVV10, optB88-vdW and RPBE are single points on those structures. optB88-vdW is close kin to rev-vdW-DF2, so their agreement shows little, and RPBE has no dispersion, so it binds large fragments too weakly. A star marks what is adsorbed. Each fragment is alone in its cell on a clean face, where a film that grows is crowded and rough. Energies are electronic, with no zero-point energy unless they say so. The slab is Ni48Si24, with its lowest 32 atoms held, in a cell of 1.05 nm² by 20 Å, with a dipole correction. Its k-mesh is 2×2 shifted for structures and 3×3 for energies, which are extrapolated from a Gaussian smearing of 0.2 eV. Each energy had a search for lower electronic states. rev-vdW-DF2's also tested for a magnet, and the other methods have spin only where it found one. Free molecules and solids were relaxed in rev-vdW-DF2 too, in cells and meshes of their own, and each method has one cutoff for them and the slab. Atoms count as bonded within 1.22 times the sum of their covalent radii plus 0.1 Å, and hollows of different stacking aren't told apart. Wavenumbers are with the slab held still, so by the reduced mass the stretch of a bond to one of its atoms is too low, by up to about half where that atom is much the lighter.", "search": "The learned potential PET-MAD relaxed 40 starts, which were made by docking it at random sites. It then tried 16 changes to the lowest. Another learned potential relaxed 48 more starts. DFT relaxed 4 of the proposed structures.", "known_errors": ["Against 9 binding energies of H, O and small molecules on Ru, Rh and Ir, derived from measurements, the mean absolute error was 0.33 eV (29% of the mean size) in rev-vdW-DF2, 0.49 (43%) in r²SCAN+rVV10, 0.33 (29%) in optB88-vdW and 0.29 (25%) in RPBE. In rev-vdW-DF2, all of them were too strong. RPBE's error is mostly that of NH₃ and two alkanes, which it binds too weakly or not at all. In rev-vdW-DF2, 7 differences between them of over 0.2 eV (0.61 on average) were 25% off, and 100% had the right sign. So rev-vdW-DF2 missed our pass mark (0.2 eV and 25%, with differences under 50% off and 85% right in sign). Trends between faces are barely tested. No measured case had a halogen, a precursor or a large ligand, or was on Mo or a compound.", "No measured case had B, Si, P, a bare cluster or a C–C scission, and the error in an energy of formation grows with each atom.", "A random 75 early fragments were searched again, about three times as hard and from another seed. In rev-vdW-DF2 that found a state over 0.1 eV lower (3% of a mean formation energy) in 6 of them, by at most 0.8 eV. The larger ones among them had had about 50 to 65 starts on PET-MAD, where later ones have 112."], "formation_energy_eV": {"reaction": "BH3(g) + NH3(g) → BN* + 3 H2(g)", "rev-vdW-DF2": -0.7, "r²SCAN+rVV10": -0.7, "optB88-vdW": -0.61, "RPBE": -0.08, "range": "0.62 eV, 119% of their mean size (0.09 eV without RPBE)", "signs": "agree"}, "in_rev-vdW-DF2": {"bonded": "B to 3 Ni; N to 1 Ni and 1 Si", "bonds_to_the_slab_Å": {"B1–Ni(s)": [1.92, 2.24, 2.3], "N2–Si(s)": [1.78], "N2–Ni(s)": [1.96]}, "own_bonds_Å": {"B1–N2": 1.36}, "bader_charge_e": -1.05, "bader_charges_e": {"B1": 0.91, "N2": -1.96}, "work_function_eV": {"clean": 4.95, "with_it": 5.15}, "d_band_centre_of_the_bonded_atoms_when_clean_eV": -1.52, "largest_move_of_a_slab_atom_Å": 0.16, "wavenumbers_cm-1": "221 281 373 398 535 1343", "poses_and_their_eV_above_it_on_the_structures_mesh": [["B to 3 Ni; N to 1 Ni and 1 Si", 0.0], ["B to 3 Ni and 1 Si; N to 1 Ni and 1 Si", 0.0], ["B to 2 Ni and 1 Si; N to 2 Ni and 1 Si", 0.4], ["B to 3 Ni and 1 Si; N to 2 Ni and 1 Si", 0.43]], "structure_Å": "B1 0.00 0.00 0.77; N2 -1.31 0.34 0.84; Ni(s) -0.19 0.01 -1.47; Ni(s) -0.77 2.05 0.06; Ni(s) 1.69 -0.60 0.08; Si(s) -2.42 0.24 -0.56"}, "run_times": ["a search for a fragment's poses with the learned potential PET-MAD (74 atoms): 174 s on 16 vCPUs (AMD EPYC).", "relaxations with a learned potential, and not DFT (74 atoms): 3 s on one shared H100.", "rev-vdW-DF2 relaxation of a slab, 5 runs (72 to 74 atoms): 23 to 157 s each on 16 vCPUs (AMD EPYC, Intel Xeon).", "rev-vdW-DF2 single point on a slab, with a search for lower electronic states, 4 runs (72 to 74 atoms): 23 to 330 s each on 16 vCPUs (AMD EPYC).", "r²SCAN+rVV10 single point on a slab, with a search for lower electronic states, 2 runs (72 to 74 atoms): 119 to 218 s each on 16 vCPUs (AMD EPYC, Intel Xeon).", "optB88-vdW single point on a slab, with a search for lower electronic states, 2 runs (72 to 74 atoms): 31 to 57 s each on 16 vCPUs (AMD EPYC).", "RPBE single point on a slab, with a search for lower electronic states, 2 runs (72 to 74 atoms): 29 to 31 s each on 16 vCPUs (AMD EPYC).", "rev-vdW-DF2 force constants of an adsorbate by finite differences in the DFT code (74 atoms): 124 s on 16 vCPUs (AMD EPYC)."]}